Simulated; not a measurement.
{"formula": "Al4SbAs3", "space_group": "P-43m", "property": "Seebeck coefficient against doping and temperature", "of": {"carriers": "electrons"}, "method": {"name": "Boltzmann equation at a constant relaxation time, on HSE06's bands with spin–orbit coupling, as our own script fitted them to its levels and r²SCAN's", "program": "The DFT code and BoltzTraP2 26.3.1", "known_error": "In our tests on 16 doped crystals with gaps under 1 eV in r²SCAN, it missed 66 measured coefficients by 20 μV/K in the median, and nine in ten by under 70."}, "notes": ["BoltzTraP2 interpolated the bands from 95 k-points that symmetry leaves distinct, and misses further points near the edges by about 1 meV.", "Each mass is that of one parabolic band with as many electrons and the same conductivity or Seebeck coefficient.", "While one sign of carrier conducts, the coefficient depends on how the relaxation time changes with energy, and not on its length. The second set of values has scattering in proportion to the density of states, which in doped crystals missed measurements by more, nearly always falling short, and sometimes had the wrong sign.", "Doping only moves the Fermi level in the static crystal's bands, which is crude at 10²¹ per cm³. Phonon drag and polarons are left out, and whether the crystal can be so doped or so heated isn't calculated.", "The remaining notes are on the crystal's structure and ground state.", "Without spin–orbit coupling, a narrow gap in r²SCAN+rVV10 of a compound of Sb, Te, Hg or Tl can be too wide as well as too narrow.", "With spin–orbit coupling a gap in r²SCAN+rVV10 is usually too narrow, so it needn't be nearer the real one than the gap without."], "caution": "Some of these results are doubtful; see the notes after them.", "structure": {"cell": {"a": 5.79}, "sites": [["Al", "4e", 0.2591, 0.2591, 0.2591], ["Sb", "1a", 0, 0, 0], ["As", "3c", 0, 0.5, 0.5]], "relaxed_in": "r²SCAN+rVV10", "starting_structure": "an ordered model of a disordered alloy, made by putting other elements into a structure from the Materials Project or the Crystallography Open Database and relaxing it with the learned potential PET-OMat"}, "values": {"net_doping_per_cm3": [1e+18, 1e+19, 1e+20, 1e+21], "seebeck_coefficient_microvolt_per_K": {"300 K": [-294, -123, -35, null], "600 K": [-388, -201, -70, null], "900 K": [-447, -256, -104, null]}, "seebeck_coefficient_with_scattering_by_density_of_states_microvolt_per_K": {"300 K": [-240, -81, -12, null], "600 K": [-329, -145, -27, null], "900 K": [-382, -192, -45, null]}, "conductivity_over_relaxation_time_1e18_per_ohm_m_s": {"300 K": [0.13, 1.2, 8.9, null], "600 K": [0.11, 1.1, 8.6, null], "900 K": [0.1, 1.0, 8.3, null]}, "undoped_seebeck_coefficient_microvolt_per_K": {"600 K": -385, "900 K": -228}, "undoped_seebeck_coefficient_with_scattering_by_density_of_states_microvolt_per_K": {"600 K": -945, "900 K": -645}, "undoped_conductivity_over_relaxation_time_1e18_per_ohm_m_s": {"600 K": 2.8e-05, "900 K": 0.0026}, "undoped_carriers_of_each_sign_per_cm3": {"600 K": 170000000000000.0, "900 K": 1.7e+16}, "fermi_level_above_the_conduction_band_bottom_eV": {"300 K": [-0.02, 0.07, 0.3, null], "600 K": [-0.1, 0.04, 0.29, null], "900 K": [-0.21, -0.02, 0.27, null]}, "conductivity_mass_in_electron_masses": {"300 K": [0.23, 0.24, 0.32, null], "600 K": [0.25, 0.26, 0.33, null], "900 K": [0.27, 0.28, 0.34, null]}, "seebeck_mass_in_electron_masses": {"300 K": [0.21, 0.22, 0.25, null], "600 K": [0.22, 0.22, 0.26, null], "900 K": [0.23, 0.24, 0.27, null]}, "highest_power_factor_over_relaxation_time_1e10_W_per_m_K2_s": {"300 K": 1.8, "600 K": 4.9, "900 K": 9.7}, "doping_at_that_power_factor_per_cm3": {"300 K": 8e+18, "600 K": 3e+19, "900 K": 3e+20}, "seebeck_coefficient_at_that_power_factor_microvolt_per_K": {"300 K": -137, "600 K": -135, "900 K": -71}, "with_a_coefficient_of_at_least_100_microvolt_per_K": {"highest_power_factor_over_relaxation_time_1e10_W_per_m_K2_s": {"900 K": 9.0}, "doping_at_that_power_factor_per_cm3": {"900 K": 6e+19}, "seebeck_coefficient_at_that_power_factor_microvolt_per_K": {"900 K": -127}}, "gap_of_these_bands_eV": 1.21}, "ground_state": {"method": "r²SCAN+rVV10", "program": "dft", "energy_above_hull_meV_per_atom": 30, "magnetic_order": "none"}, "notes_on_the_results": {"notes": ["The bands are r²SCAN's, corrected by a fit to HSE06's own levels at 44 k-points. Near the edges the fit misses a point that is left out of it by about 1 meV, on average.", "The bands have a gap of 1.21 eV, against a gap of 0.96 eV in r²SCAN with spin–orbit coupling.", "Within 0.3 eV of their bottom, the conduction bands have minima at Γ (one valley).", "The undoped values hang on the gap, and the coefficient above all on the assumption that electrons and holes have the same relaxation time. At 600 and 900 K they hold only for a perfect crystal, since a real one's defects can outnumber so few carriers. At 600 K the coefficient can be tens of μV/K off, since the sums count no state over 18 kT from the Fermi level. At 300 K the gap is too wide for the sums to give them.", "A null Seebeck coefficient at one doping is where the Fermi level would lie over 0.5 eV beyond the gap, which wasn't calculated.", "The highest power factor is sought among the dopings of 10¹⁷ to 10²¹ per cm³ that give the coefficient the carriers' own sign, and leave the Fermi level within 0.5 eV of the gap. At 900 K it is still rising at one of those limits. At 900 K its coefficient is under 100 μV/K in size, so the carriers' own conduction of heat would leave a poor thermoelectric."]}, "run_times": {"this_property": ["r²SCAN single point, 2 runs (8 atoms): 7 s (54 k-points) and 8 s (256 k-points) on 4 vCPUs (AMD EPYC).", "r²SCAN single point with band energies, 2 runs (8 atoms, 54 k-points): 5 s (bands at 2 k-points) and 8 s (bands at 19 k-points) on 4 vCPUs (AMD EPYC).", "r²SCAN+SOC single point with band energies, 3 runs (8 atoms, 54 k-points): from 12 s (bands at 6 k-points) to 18 s (bands at 19 k-points) on 4 vCPUs (AMD EPYC), summing to 43 s.", "r²SCAN+SOC single point with band energies, 2 runs (8 atoms, 54 k-points): 13 s (bands at 59 k-points) and 18 s (bands at 43 k-points) on 16 vCPUs (AMD EPYC).", "Gaussian-process model of a hybrid's correction to the bands, 3 runs: 1 to 2 s each on 4 vCPUs (AMD EPYC), summing to 4 s.", "HSE06+SOC single point with band energies, 2 runs (8 atoms, 32 k-points, light settings): 93 s (bands at 17 k-points) and 2.7 min (bands at 21 k-points) on 16 vCPUs (AMD EPYC).", "BoltzTraP2, band interpolation and Boltzmann transport (8 atoms, 12 bands, 95 irreducible k-points): 9 s on 4 vCPUs (AMD EPYC).", "BoltzTraP2, band interpolation and search for valleys (8 atoms, 12 bands, 95 irreducible k-points): 8 s on 4 vCPUs (AMD EPYC).", "Together these used 82 vCPU-minutes."]}}